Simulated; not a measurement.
{"formula": "VB4O7", "space_group": "Cmcm", "property": "electric field gradients and quadrupole couplings", "method": {"name": "r²SCAN+U (U = 1 eV on V)", "program": "dft", "known_error": "In our tests on 74 crystals, none a known magnet or with a U, 83 quadrupole couplings lay typically 10% from the measured ones, but small ones can be far off, and in four salts with nearly degenerate d orbitals Fe's Mössbauer splittings were mostly 1.6 to 3 times too large."}, "notes": ["The gradients are for atoms at rest. Vzz is the tensor's principal value of largest size. A coupling is the size of eQVzz/h, for the isotope's tabulated quadrupole moment Q (Stone, IAEA, INDC(NDS)-0833, 2021). A site's number counts its element's sites in the structure's order.", "The gradients are those of the magnetic state, whose order, uneven filling of the orbitals or slight distortion can give a site a gradient or an asymmetry that the structure's symmetry forbids. Where it makes a site's atoms differ, the largest is given. An NQR line leaves out the hyperfine field of that order, which would split it.", "The remaining notes are on the crystal's structure and ground state.", "In our tests on oxides, the gap in r²SCAN with a U missed measured ones by 0.5 eV on average, and was about as often too wide as too narrow.", "r²SCAN+U can choose the wrong magnetic order, or give one to a crystal that really has none."], "caution": "Some of these results are doubtful; see the notes after them.", "values": {"sites": {"V": {"Vzz_1e21_V_per_m2": 8.37, "asymmetry": 0.29, "isotope": "51V", "quadrupole_coupling_size_MHz": 10.5, "highest_NQR_line_MHz": 2.24}, "B1": {"Vzz_1e21_V_per_m2": -0.9, "asymmetry": 0.29, "Vzz_axis": "at 35° to its shortest bond (to O)", "isotope": "11B", "quadrupole_coupling_size_MHz": 0.886, "highest_NQR_line_MHz": 0.449}, "B2": {"Vzz_1e21_V_per_m2": 0.57, "asymmetry": 0.32, "Vzz_axis": "towards a neighbouring O", "isotope": "11B", "quadrupole_coupling_size_MHz": 0.563, "highest_NQR_line_MHz": 0.286}, "O1": {"Vzz_1e21_V_per_m2": -10.1, "asymmetry": 0.92, "isotope": "17O", "quadrupole_coupling_size_MHz": 6.22, "highest_NQR_line_MHz": 1.67}, "O2": {"Vzz_1e21_V_per_m2": -13.5, "asymmetry": 0.2, "isotope": "17O", "quadrupole_coupling_size_MHz": 8.38, "highest_NQR_line_MHz": 2.5}, "O3": {"Vzz_1e21_V_per_m2": 9.76, "asymmetry": 0.91, "isotope": "17O", "quadrupole_coupling_size_MHz": 6.04, "highest_NQR_line_MHz": 1.62}}}, "structure": {"cell": {"a": 10.969, "b": 6.434, "c": 5.266}, "sites": [["V", "4c", 0, 0.2393, 0.25], ["B", "8e", 0.2056, 0, 0], ["B", "8g", 0.1174, 0.6906, 0.25], ["O", "4c", 0, 0.5801, 0.25], ["O", "8g", 0.2193, 0.5249, 0.25], ["O", "16h", 0.131, 0.1824, 0.5269]], "relaxed_in": "r²SCAN+U (U = 1 eV on V)", "starting_structure": "a calculated one from the Alexandria database"}, "ground_state": {"method": "r²SCAN+U", "program": "dft", "energy_above_hull_meV_per_atom": 45, "magnetic_order": "antiferromagnetic"}, "notes_on_the_results": {"notes": ["By Löwdin's projections, B1's p orbital along the axis of Vzz holds 0.60 electrons, and the two across it 0.57 each on average; B2's p orbital along the axis of Vzz holds 0.58 electrons, and the two across it 0.59 each on average. These counts move charge from anions to cations, so they compare only between sites with like neighbours, and to about 0.03 electron. In our tests an imbalance of under 0.2 electron followed the gradient poorly.", "Where the asymmetry is near 1, Vzz's sign and axis say little."]}, "run_times": {"this_property": ["r²SCAN+U single point with electric field gradients (48 atoms, 128 k-points, spin-polarised): 30 s on 16 vCPUs (AMD EPYC).", "r²SCAN+U single point (48 atoms, 128 k-points, spin-polarised): 47 s on 16 vCPUs (AMD EPYC).", "Together these used 21 vCPU-minutes."]}}